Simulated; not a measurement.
{"formula": "La4Mn3RuSi4", "space_group": "P-4m2", "property": "electric field gradients and quadrupole couplings", "method": {"name": "r²SCAN", "program": "dft", "known_error": "In our tests on 74 crystals, none a known magnet or with a U, 83 quadrupole couplings lay typically 10% from the measured ones, but small ones can be far off, and in four salts with nearly degenerate d orbitals Fe's Mössbauer splittings were mostly 1.6 to 3 times too large."}, "notes": ["The gradients are for atoms at rest. Vzz is the tensor's principal value of largest size. A coupling is the size of eQVzz/h, for the isotope's tabulated quadrupole moment Q (Stone, IAEA, INDC(NDS)-0833, 2021). A site's number counts its element's sites in the structure's order.", "The gradients are those of the magnetic state, whose order, uneven filling of the orbitals or slight distortion can give a site a gradient or an asymmetry that the structure's symmetry forbids. Where it makes a site's atoms differ, the largest is given. An NQR line leaves out the hyperfine field of that order, which would split it.", "The remaining notes are on the crystal's structure and ground state.", "r²SCAN can give a metal moments that are too large, or that the real one lacks, and can choose the wrong order."], "caution": "Some of these results are doubtful; see the notes after them.", "values": {"sites": {"La1": {"Vzz_1e21_V_per_m2": 4.82, "asymmetry": 0.99, "isotope": "139La", "quadrupole_coupling_size_MHz": 24.0, "highest_NQR_line_MHz": 4.6}, "La2": {"Vzz_1e21_V_per_m2": -3.39, "asymmetry": 0.16, "isotope": "139La", "quadrupole_coupling_size_MHz": 16.9, "highest_NQR_line_MHz": 3.61}, "Mn1": {"Vzz_1e21_V_per_m2": -0.08, "asymmetry": 0.0, "Vzz_axis": "along c", "isotope": "55Mn", "quadrupole_coupling_size_MHz": 0.639, "highest_NQR_line_MHz": 0.192}, "Mn2": {"Vzz_1e21_V_per_m2": -0.64, "asymmetry": 0.0, "Vzz_axis": "along c", "isotope": "55Mn", "quadrupole_coupling_size_MHz": 5.07, "highest_NQR_line_MHz": 1.52}, "Mn3": {"Vzz_1e21_V_per_m2": -0.27, "asymmetry": 0.0, "Vzz_axis": "along c", "isotope": "55Mn", "quadrupole_coupling_size_MHz": 2.17, "highest_NQR_line_MHz": 0.65}, "Ru": {"Vzz_1e21_V_per_m2": -0.43, "asymmetry": 0.0, "isotope": "101Ru", "quadrupole_coupling_size_MHz": 4.76, "highest_NQR_line_MHz": 1.43}, "Si1": {"Vzz_1e21_V_per_m2": 0.52, "asymmetry": 0.87}, "Si2": {"Vzz_1e21_V_per_m2": 1.24, "asymmetry": 0.07}}}, "structure": {"cell": {"a": 4.164, "c": 15.06}, "sites": [["La", "2g", 0, 0.5, 0.1661], ["La", "2g", 0, 0.5, 0.6594], ["Mn", "1a", 0, 0, 0], ["Mn", "1b", 0.5, 0.5, 0], ["Mn", "1c", 0.5, 0.5, 0.5], ["Ru", "1d", 0, 0, 0.5], ["Si", "2g", 0, 0.5, 0.4117], ["Si", "2g", 0, 0.5, 0.9026]], "relaxed_in": "r²SCAN", "starting_structure": "a calculated one, made by putting other elements into a structure from the Materials Project or the Crystallography Open Database and relaxing it with the learned potential PET-OMat"}, "ground_state": {"method": "r²SCAN", "program": "dft", "energy_above_hull_meV_per_atom": 25, "magnetic_order": "ferrimagnetic", "kind_of_order_is_decided_in_this_method": false}, "notes_on_the_results": {"notes": ["At Mn1, a coarser mesh of k-points changes the gradient by 7%.", "At Mn3, a coarser mesh of k-points changes the gradient by 12%.", "By Löwdin's projections, Mn1's d orbitals hold 5.57 electrons, and dxy + dx²−y² − (dxz + dyz)/2 − dz² is −0.03, with z along the axis of Vzz; Mn2's d orbitals hold 5.58 electrons, and dxy + dx²−y² − (dxz + dyz)/2 − dz² is −0.05, with z along the axis of Vzz; Mn3's d orbitals hold 5.66 electrons, and dxy + dx²−y² − (dxz + dyz)/2 − dz² is −0.07, with z along the axis of Vzz. These counts move charge from anions to cations, so they compare only between sites with like neighbours, and to about 0.03 electron. A positive imbalance makes Vzz more positive, but uneven p orbitals, which aren't counted, often outweigh it.", "At La1, La2, Ru, Si1 and Si2, a coarser mesh of k-points may change the gradient by up to a quarter, or by 0.04 × 10²¹ V/m² where it is small.", "Where the asymmetry is near 1, Vzz's sign and axis say little.", "The remaining notes are on the crystal's structure and ground state.", "The magnetic order is undecided, since the lowest states are too close to rank with confidence."]}, "run_times": {"this_property": ["r²SCAN single point with electric field gradients, 2 runs (12 atoms, spin-polarised): 60 s (324 k-points) and 78 s (726 k-points) on 16 vCPUs (AMD EPYC).", "r²SCAN single point (12 atoms, 324 k-points, spin-polarised): 69 s on 16 vCPUs (AMD EPYC).", "Together these used 55 vCPU-minutes."]}}